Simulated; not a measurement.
{"formula": "NaIn(TeO3)2", "space_group": "Pbca", "property": "relaxed structure and ground state", "method": {"name": "AM05", "program": "VASP 6.6.1", "in_general": "The crystal is relaxed with density functional theory in VASP, a plane-wave PAW code, using AM05, a GGA functional, with spin. DFT starts from a learned potential's guess (PET-MAD or PET-OMat) where that lies near the starting structure, and from the starting structure too where the guess goes far. A few collinear magnetic orders are tried wherever a moment survives, and the relaxation keeps the starting symmetry unless such an order lowers it. All this is at 0 K, for perfectly ordered crystals, without zero-point energy, spin–orbit coupling, a Hubbard U or long-range dispersion forces. VASP gives the energies, forces and stresses, and our own optimiser moves the atoms and the cell, with the stress corrected for the finite cutoff."}, "values": {"volume_Å3_per_atom": 15.14, "density_g_per_cm3": 5.36, "band_gap_eV": 3.06, "least_direct_gap_eV": 3.06, "magnetic_order": "none"}, "structure": {"cell": {"a": 8.22, "b": 13.695, "c": 10.759}, "sites": [["Na", "8c", 0.1108, 0.1405, 0.2677], ["In", "8c", 0.2079, 0.0148, 0.0029], ["Te", "8c", 0.0339, 0.0831, 0.7209], ["Te", "8c", 0.1487, 0.7463, 0.0167], ["O", "8c", 0.0011, 0.5126, 0.6264], ["O", "8c", 0.0899, 0.731, 0.6817], ["O", "8c", 0.1037, 0.5321, 0.1352], ["O", "8c", 0.161, 0.1693, 0.0483], ["O", "8c", 0.1863, 0.5601, 0.8303], ["O", "8c", 0.2347, 0.1377, 0.4768]], "relaxed_in": "AM05", "starting_structure": "a measured one from the Crystallography Open Database", "before_relaxation": {"space_group": "Pbca", "cell": {"a": 8.265, "b": 13.568, "c": 10.673}, "sites": [["Na", "8c", 0.1225, 0.145, 0.2648], ["In", "8c", 0.2052, 0.013, 0.0023], ["Te", "8c", 0.0307, 0.0799, 0.7187], ["Te", "8c", 0.1513, 0.7446, 0.0192], ["O", "8c", 0.0008, 0.5136, 0.6263], ["O", "8c", 0.1062, 0.7336, 0.6857], ["O", "8c", 0.1076, 0.533, 0.1338], ["O", "8c", 0.1596, 0.1678, 0.0417], ["O", "8c", 0.1824, 0.5548, 0.8313], ["O", "8c", 0.2391, 0.139, 0.4761]]}}, "measured": ["Measured at 298 K: a = 8.265 Å, b = 13.568 Å and c = 10.673 Å (Bae et al., Inorganic Chemistry, 2014; COD 4341254). The relaxed volume is 1.2% larger. In the measured cell, the relaxed fractional coordinates put every atom within 0.15 Å of its measured place."], "notes_on_the_results": {"notes": ["Relaxed NaIn(TeO₃)₂: space group Pbca, 80 atoms in the primitive cell, 15.14 Å³ per atom, 5.36 g/cm³", "Neighbours: Na has 8 O at 2.43 to 3.16 Å. In has 6 O at 2.12 to 2.21 Å [InO₆ octahedron, angles 77 to 105°]. Te1 and Te2 have 3 O at 1.87 to 1.93 Å [TeO₃ trigonal pyramid]. O1 has 1 Te at 1.93 Å, 2 In at 2.19 and 2.21 Å and 1 Na at 2.74 Å. O2 has 1 Te at 1.87 Å and 2 Na at 2.47 and 3.16 Å. O3 has 1 Te at 1.91 Å, 1 In at 2.12 Å (Te–O–In 117°) and 2 Na at 2.53 and 3.12 Å. O4 and O6 have 1 Te at 1.90 to 1.92 Å, 1 In at 2.16 to 2.20 Å and 1 Na at 2.43 to 2.47 Å. O5 has 1 Te at 1.92 Å, 1 In at 2.14 Å (Te–O–In 133°) and 1 Na at 2.89 Å. The shortest Na–Te distance is 3.29 Å, Na–In 3.42 Å and In–In 3.44 Å.", "Elemental O couldn't be calculated in AM05, so there is no formation energy.", "Magnetism: no moments survive from a start with parallel spins.", "Band gap (AM05): 3.06 eV, direct, at Γ."]}, "run_times": {"this_calculation": ["The learned potential PET-MAD, first guess at the structure, which DFT may not use (80 atoms): 17 s on 4 vCPUs (AMD EPYC).", "VASP, AM05 single point, 2 runs (80 atoms): 16 min (8 k-points, spin-polarised, light settings) and 49 min (24 k-points) on 32 vCPUs.", "The learned potential PET-OMat, finite-difference Hessian to precondition DFT's relaxation (80 atoms): 15 s on 4 vCPUs (Intel Xeon).", "VASP, AM05 relaxation (80 atoms, 8 k-points, 3 steps): 54 min on 32 vCPUs (Intel Xeon).", "VASP, AM05 single point with band energies (80 atoms, 12 k-points, bands at 57 k-points): 2.6 h on 32 vCPUs (AMD EPYC).", "Together these used 146 vCPU-hours."]}}